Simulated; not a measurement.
{"series": "Ag adatoms on monolayer MoS₂, under strain", "what_changes": "the biaxial strain", "about": "These values are gathered from the members' own records, and the series may have further members that aren't given here. A pair of members is compared in the methods that have both. The methods disagree on it if two put it in opposite orders, each by more than any stated margin, and it's otherwise too close to tell if one is within that margin. Signs are counted likewise. A percentage is null where the mean size is within the margin. Agreement between methods doesn't show that they're right.", "quantities": [{"quantity": "barrier for hopping, in the easiest direction, in eV", "methods_and_checks": ["Plane-wave PAW in the DFT code. Sites and paths were searched on a learned potential that was corrected to each member's first method, and were converged in every semilocal one, while any hybrid's values are single points. A barrier for hopping is the highest saddle on the lowest route that was found from the adatom's lowest site to a copy of it, less that site's energy. On flat faces, mostly of metals, r²SCAN+rVV10's barriers have a median error of 26% against 87 measurements, which misses our mark of 20%. Only 9 of them weren't on metals."], "members": [{"member": "no strain", "r²SCAN+rVV10": 0.071, "rev-vdW-DF2": 0.059, "PBEsol": 0.075, "HSE06": 0.048}, {"member": "1.5% of biaxial tension", "r²SCAN+rVV10": 0.073, "rev-vdW-DF2": 0.059, "PBEsol": 0.078, "HSE06": 0.045}, {"member": "3% of biaxial tension", "r²SCAN+rVV10": 0.069, "rev-vdW-DF2": 0.061, "PBEsol": 0.08, "HSE06": 0.088}], "agreement": {"margin": 0.02, "all methods": {"on_each_member's_sign": {"agree": 3, "disagree": 0}, "on_each_pair's_order": {"agree": 0, "disagree": 0, "too_close_to_tell": 3}}, "rev-vdW-DF2 against r²SCAN+rVV10": {"on_each_member's_sign": {"agree": 3, "disagree": 0}, "on_each_pair's_order": {"agree": 0, "disagree": 0, "too_close_to_tell": 3}, "mean_difference": -0.0113, "mean_absolute_difference_as_percent_of_the_mean_size": 16.0, "mean_absolute_difference_in_changes_between_members_as_percent_of_their_mean_size": null}, "PBEsol against r²SCAN+rVV10": {"on_each_member's_sign": {"agree": 3, "disagree": 0}, "on_each_pair's_order": {"agree": 0, "disagree": 0, "too_close_to_tell": 3}, "mean_difference": 0.00667, "mean_absolute_difference_as_percent_of_the_mean_size": 9.4, "mean_absolute_difference_in_changes_between_members_as_percent_of_their_mean_size": null}, "HSE06 against r²SCAN+rVV10": {"on_each_member's_sign": {"agree": 3, "disagree": 0}, "on_each_pair's_order": {"agree": 0, "disagree": 0, "too_close_to_tell": 3}, "mean_difference": -0.0107, "mean_absolute_difference_as_percent_of_the_mean_size": 32.9, "mean_absolute_difference_in_changes_between_members_as_percent_of_their_mean_size": null}}}, {"quantity": "adsorption energy, in eV", "methods_and_checks": ["Plane-wave PAW in the DFT code. Sites and paths were searched on a learned potential that was corrected to each member's first method, and were converged in every semilocal one, while any hybrid's values are single points. An adsorption energy is from the clean slab and the free atom, and is negative where the atom binds. Against 26 measured adsorption energies of metal atoms, nearly all on metals, r²SCAN+rVV10's median error is 26% (0.53 eV; always guessing the measured median gives 15%), and it binds too strongly in 21. That misses our mark of 10%."], "members": [{"member": "no strain", "r²SCAN+rVV10": -0.865, "rev-vdW-DF2": -0.711, "PBEsol": -0.823, "HSE06+D3(BJ)": -0.851}, {"member": "1.5% of biaxial tension", "r²SCAN+rVV10": -0.889, "rev-vdW-DF2": -0.726, "PBEsol": -0.844, "HSE06+D3(BJ)": -0.874}, {"member": "3% of biaxial tension", "r²SCAN+rVV10": -0.931, "rev-vdW-DF2": -0.75, "PBEsol": -0.871, "HSE06+D3(BJ)": -1.038}], "agreement": {"margin": 0.02, "all methods": {"on_each_member's_sign": {"agree": 3, "disagree": 0}, "on_each_pair's_order": {"agree": 2, "disagree": 0, "too_close_to_tell": 1}}, "rev-vdW-DF2 against r²SCAN+rVV10": {"on_each_member's_sign": {"agree": 3, "disagree": 0}, "on_each_pair's_order": {"agree": 2, "disagree": 0, "too_close_to_tell": 1}, "mean_difference": 0.166, "mean_absolute_difference_as_percent_of_the_mean_size": 18.5, "mean_absolute_difference_in_changes_between_members_as_percent_of_their_mean_size": 40.9}, "PBEsol against r²SCAN+rVV10": {"on_each_member's_sign": {"agree": 3, "disagree": 0}, "on_each_pair's_order": {"agree": 3, "disagree": 0}, "mean_difference": 0.049, "mean_absolute_difference_as_percent_of_the_mean_size": 5.5, "mean_absolute_difference_in_changes_between_members_as_percent_of_their_mean_size": 27.3}, "HSE06+D3(BJ) against r²SCAN+rVV10": {"on_each_member's_sign": {"agree": 3, "disagree": 0}, "on_each_pair's_order": {"agree": 3, "disagree": 0}, "mean_difference": -0.026, "mean_absolute_difference_as_percent_of_the_mean_size": 5.1, "mean_absolute_difference_in_changes_between_members_as_percent_of_their_mean_size": 184.8}}}]}